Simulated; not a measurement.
{"formula": "CuRhO2", "space_group": "R-3m", "property": "point defect", "of": {"defect": "F on O's site"}, "method": {"name": "r²SCAN supercell at one k-point, searched from several starting structures in PBEsol, corrected for its size, and set against HSE06's band edges", "program": "VASP 6.6.1, with our DFT code for the band edges and the permittivity, and pydefect 0.10.1 for the correction"}, "notes": ["Charges from +1 to −3 were calculated, in a supercell of 72 atoms whose images lie 9.6 Å apart. There, at one mean-value k-point, away from Γ, VASP relaxed 21 defect structures with PBEsol, and then, with r²SCAN, the best at each charge that the defect held. A relaxation stops, often at its first step in the second functional, once it is predicted to gain under 4 meV more in the first or 8 meV in the second, and that gain is counted. One that runs out of steps may have up to 50 meV left. The size correction (after Kumagai and Oba) uses a static permittivity of 9.2 to 12.3 by axis.", "A charge more negative than −1 would be unusual for this defect, and isn't counted. Its last electrons may be trapped on the host's atoms beside it. Whether a charge more negative than −1 is stable isn't known, since that turns on an energy that this method can't give.", "F₂ and O₂ are taken as no richer than at 1000 K and 1 bar, and all else is at 0 K.", "The remaining notes are on the crystal's structure and ground state.", "r²SCAN puts Cu's and Ag's filled d levels too high, so such a compound's gap is typically 0.8 to 1.5 eV too narrow, and can close."], "caution": "Some of these results are doubtful; see the notes after them.", "values": {"host_band_gap_eV": 2.25, "stable_charges": [1, -1], "further_charges_may_be_stable": true, "transition_levels": [{"charges": "+1/-1", "above_valence_band_eV": 1.36, "below_conduction_band_eV": 0.89}], "formation_energy_with_fermi_level_at_valence_band_top_eV": {"+1": 0.66, "0": 2.24, "-1": 3.37}, "formation_energy_with_fermi_level_in_mid_gap_eV": 1.78, "growth_for_these_energies": {"favours_the_defect": "most", "chemical_potentials_from_elements_at_0_K_eV": {"F": -2.64, "O": -1.49}, "in_equilibrium_with": ["elemental Rh", "solid CuF₂ from the Materials Project"]}, "capture_of_a_carrier": {"charge_before": -1, "captures": "hole", "zero_phonon_line_eV": 1.14, "relaxation_energy_eV": 0.01, "mean_phonon_energy_meV": null, "huang_rhys_factor": null, "classical_barrier_to_nonradiative_capture_eV": null, "emission_peak_if_radiative_eV": 1.13, "emission_width_at_300_K_eV": 0.05}}, "structure": {"cell": {"a": 3.085, "c": 17.024}, "sites": [["Cu", "3a", 0, 0, 0], ["Rh", "3b", 0, 0, 0.5], ["O", "6c", 0, 0, 0.1072]], "relaxed_in": "r²SCAN", "starting_structure": "a measured one from the Crystallography Open Database"}, "ground_state": {"method": "r²SCAN", "program": "our DFT code", "energy_above_hull_meV_per_atom": 0, "magnetic_order": "none"}, "notes_on_the_results": {"notes": ["Aligned by the mean electrostatic potential, HSE06's valence-band top lies 0.80 eV below r²SCAN's, and its conduction-band bottom 0.47 eV above r²SCAN's, whose gap is 0.98 eV with the supercell's settings. Unless it is said below, a deep level stays put while those edges move, so its depth changes by that edge's shift.", "The level (+1/−1) takes more than one electron at once (negative U), and there the charge 0 lies 0.22 eV higher.", "At a charge of +1, it has 1 Cu at 1.85 Å and 3 Rh at 2.16 Å, where O had 1 Cu at 1.83 Å and 3 Rh at 2.05 Å. At a charge of −1, it has 3 Cu at 1.97 to 2.10 Å, where O had 1 Cu at 1.83 Å and 3 Rh at 2.05 Å (of which 3 Rh are now 3.11 to 4.14 Å away), and lies 2.3 Å off the site. At a charge of −2, with one unpaired electron and 51% of the atoms' spin on one Rh, it has 3 Cu at 1.89 to 2.13 Å, where O had 1 Cu at 1.83 Å and 3 Rh at 2.05 Å (of which 3 Rh are now 3.22 to 4.25 Å away), and lies 2.4 Å off the site, and one Cu atom has moved 1.0 Å towards the defect's site.", "At a charge of −1 the defect can capture a hole from the valence-band top, which frees 1.14 eV. The atoms then rearrange, by 11.8 amu^½ Å in mass-weighted distance, and give 0.01 eV to phonons, so the emission peaks at 1.13 eV. An atom moves by 1.5 Å or more, so that distance is too long if a like site lies nearer. They relax too little within the cell for the phonons' energy to be told from noise, but by a classical estimate the band is 0.05 eV wide at half its height at 300 K. The two states' parabolas cross 31.7 eV up, which is the classical barrier to capture without light. Any error in HSE06's gap passes into these energies. This capture is at the level (0/−1), 1.14 eV above the valence-band top and 1.12 eV below the conduction-band bottom. That isn't among the levels above, since the state at a charge of 0 misses being stable by 0.22 eV where it comes nearest. In that state, with one unpaired electron and 65% of the atoms' spin on three Rh, it has 1 Cu at 1.83 Å and 3 Rh at 2.20 Å, where O had 1 Cu at 1.83 Å and 3 Rh at 2.05 Å. One pair of parabolas doesn't describe so long a move, so the phonons' energy, the Huang–Rhys factor and the barrier can't be trusted. With so little relaxation the barrier can't be told from noise either. In our tests in GaN, this method's emission peaks were 0.15 to 0.9 eV too low.", "These numbers aren't settled, and are only for information. With the Fermi level at the valence-band top, the formation energy came out at 5.41 eV at a charge of −2 and 9.15 eV at −3. Counted from the valence-band top, the runs put the level (−1/−2) at 2.04 eV.", "At a charge of −1 and −2 it has moved so far that it is really an interstitial beside a vacancy. Only the nearest neighbours are listed, so longer bonds may be left out."], "on_the_method": {"known_error": "Twenty donors' levels were 0.15 eV from measured ones on average, but the seven deeper than 0.1 eV were 0.4 off and the worst 1.4; formation energies were 0.5 eV off for Schottky and Frenkel pairs, nearly all in halides, and a like calculation of neutral oxygen vacancies was 0.8 eV off."}}, "run_times": {"this_property": ["Our DFT code, r²SCAN single point (4 atoms, 256 k-points): 4 s on 4 vCPUs (AMD EPYC).", "Our DFT code, HSE06 single point with band energies (4 atoms, 432 k-points, bands at 4 k-points): 44 s on 16 vCPUs (AMD EPYC).", "Our DFT code, r²SCAN single point with band energies (4 atoms, 400 k-points, bands at 4 k-points): 6 s on 4 vCPUs (AMD EPYC).", "Our DFT code, r²SCAN DFPT Γ-point phonons, permittivity and Born charges with their ground state (4 atoms, 500 k-points, further k-points of its own for the field's response): 29 s on 4 vCPUs (Intel Xeon Platinum 8488C).", "pydefect, finite-size charge corrections, 26 runs: 2 to 3 s each on 4 vCPUs (AMD EPYC), summing to 62 s.", "Its runs, timed or not, include those on the perfect crystal, and any on an element, but not those behind its hull of competing phases."]}}